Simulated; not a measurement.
{"formula": "AgBi", "space_group": "P6_3/mmc", "property": "relaxed structure and formation energy", "method": {"name": "r²SCAN+rVV10", "program": "our DFT code"}, "notes": ["A learned potential took the relaxation's first steps, and DFT finished it. No distortion of lower symmetry was looked for, except any that an order of spins or orbitals brings, so the crystal may be unstable against one.", "The values with spin–orbit coupling rest on a further run, with no atom moved. All the others leave it out. In our tests on six compounds, our DFT code and VASP differed by 0.01 eV per atom on average in the coupling's effect on the formation energy.", "The hull is built from a list of measured and predicted phases of these elements, in the same method. Most of those were relaxed by a learned potential and then loosely by DFT, which in a few left the potential's cell as it was.", "In our tests the cohesive energies of 22 transition metals missed by 0.4 eV per atom on average, and a compound carries its elements' errors in proportion.", "Without spin–orbit coupling, which lowers free atoms of Tl, Pb, Bi and Po, the cohesive energy is too high.", "The states at the Fermi level are averaged over about 0.1 eV.", "The formation energy is relative to fcc Ag and rhombohedral Bi.", "Our list of phases has no other structure of this formula, so none was compared."], "values": {"formation_energy_eV_per_atom": 0.115, "energy_above_hull_meV_per_atom": 115, "cohesive_energy_eV_per_atom": 2.74, "band_gap_eV": 0.0, "states_at_fermi_level_per_eV_per_atom": 0.42, "unenhanced_sommerfeld_coefficient_mJ_per_K2_per_mol_of_atoms": 0.99, "density_g_per_cm3": 10.46, "volume_Å3_per_atom": 25.15, "magnetic_order": "none", "formation_energy_with_spin_orbit_eV_per_atom": 0.125, "band_gap_with_spin_orbit_eV": 0.0, "states_at_fermi_level_with_spin_orbit_per_eV_per_atom": 0.46, "dimensions_of_bonding": 3, "is_polar": false, "nearest_neighbours_Å": {"Ag–Ag": 2.8, "Ag–Bi": 2.98}, "neighbours": {"Ag": "2 Ag at 2.80 Å and 6 Bi at 2.98 Å", "Bi": "6 Ag at 2.98 Å"}, "shortest_distances_of_other_pairs_Å": {"Bi–Bi": 3.84}, "lowest_mixture_of_other_formulas": [{"formula": "Ag", "share_of_atoms": 0.5}, {"formula": "Bi", "share_of_atoms": 0.5}], "energy_above_that_mixture_meV_per_atom": 115}, "measured": ["Measured on AgBi (phase not stated): band gap 0 eV (a metal, no gap)."], "structure": {"cell": {"a": 4.557, "c": 5.592}, "sites": [["Ag", "2a", 0, 0, 0], ["Bi", "2c", "1/3", "2/3", 0.25]], "relaxed_in": "r²SCAN+rVV10", "before_relaxation": {"source": "a calculated one from the Alexandria database", "space_group": "P6_3/mmc", "cell": {"a": 4.628, "c": 5.684}, "sites": [["Ag", "2a", 0, 0, 0], ["Bi", "2c", "1/3", "2/3", 0.25]]}}, "notes_on_the_results": {"notes": ["No lower state came from starting with parallel spins."], "on_the_method": {"known_error": "On compounds with a large volume per atom in our tests, it missed measured formation enthalpies by 0.06 eV per atom and volumes by 1.7% on average. Its competing phases and elements may have used any of our builds. Put on one zero, their energies agreed within 0.13 meV per atom in nine of ten, but about one magnetic run in fifty ended in another state."}}, "run_times": {"relaxation_and_ground_state": ["The learned potential PET-MAD, first guess at the structure, which DFT may not use (4 atoms): 11 s on 4 vCPUs (AMD EPYC).", "Our DFT code, r²SCAN+rVV10 single point, 4 runs (4 atoms): from 4 s (448 k-points, light settings) to 8 s (448 k-points, spin-polarised, light settings) on 4 vCPUs (AMD EPYC), summing to 25 s.", "Our DFT code, r²SCAN+rVV10 relaxation (4 atoms, 448 k-points, 5 steps): 12 s on 4 vCPUs (AMD EPYC).", "Our DFT code, r²SCAN+rVV10 relaxation (4 atoms, 2,700 k-points, 5 steps): 11 s on 16 vCPUs (Intel Xeon).", "Our DFT code, r²SCAN+rVV10 single point with band energies (4 atoms, 567 k-points, bands at 201 k-points): 9 s on 4 vCPUs (AMD EPYC).", "Our DFT code, r²SCAN+rVV10 single point with density of states (4 atoms, 1,859 k-points): 15 s on 4 vCPUs (Intel Xeon).", "Our DFT code, r²SCAN+rVV10+SOC single point with density of states (4 atoms, 1,859 k-points): 16 s on 16 vCPUs (AMD EPYC).", "Together these used 12 vCPU-minutes."]}}